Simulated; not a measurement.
{"formula": "Zr2Pd2GaBi", "space_group": "I-42d", "property": "relaxed structure and formation energy", "method": {"name": "r²SCAN", "program": "dft", "known_error": "On alloys and other crystals with few anions or none in our tests, it missed measured formation enthalpies by 0.05 eV per atom and volumes by 1.5% on average. Its competing phases and elements may have used any of our builds. Put on one zero, their energies agreed within 0.13 meV per atom in nine of ten, but about one magnetic run in fifty ended in another state."}, "notes": ["A learned potential took the relaxation's first steps, and DFT finished it. No distortion of lower symmetry was looked for, except any that an order of spins or orbitals brings, so the crystal may be unstable against one.", "The values with spin–orbit coupling rest on a further run, with no atom moved. All the others leave it out. In our tests on four compounds of Pb, formation energies lay 0.12 eV per atom below measured enthalpies on average without the coupling, and 0.03 below with it.", "In our tests the cohesive energies of 22 transition metals missed by 0.4 eV per atom on average, and a compound carries its elements' errors in proportion.", "Without spin–orbit coupling, which lowers free atoms of Tl, Pb, Bi and Po, the cohesive energy is too high.", "Our list of phases has no other structure of this formula, so none was compared.", "Without spin–orbit coupling, the gap in r²SCAN of a compound of Pb, Bi or Po can be far wider than the real one, as it is in PbTe and Bi₂Te₃."], "caution": "Some of these results are doubtful; see the notes after them.", "values": {"formation_energy_eV_per_atom": -0.716, "energy_above_hull_meV_per_atom": 0, "cohesive_energy_eV_per_atom": 4.83, "band_gap_eV": 0.56, "gap_is_direct": true, "least_direct_gap_eV": 0.56, "density_g_per_cm3": 8.85, "volume_Å3_per_atom": 21.07, "magnetic_order": "none", "formation_energy_with_spin_orbit_eV_per_atom": -0.695, "band_gap_with_spin_orbit_eV": 0.53, "least_direct_gap_with_spin_orbit_eV": 0.53, "dimensions_of_bonding": 3, "is_polar": false, "nearest_neighbours_Å": {"Zr–Pd": 2.64, "Pd–Ga": 2.69, "Pd–Bi": 2.79}, "neighbours": {"Zr": "4 Pd (2 at 2.64 and 2 at 2.83 Å), 3 Ga (1 at 3.07 and 2 at 3.17 Å) and 3 Bi (2 at 3.17 and 1 at 3.23 Å)", "Pd": "4 Zr (2 at 2.64 and 2 at 2.83 Å), 2 Ga at 2.69 Å and 2 Bi at 2.79 Å", "Ga": "4 Pd at 2.69 Å and 6 Zr (2 at 3.07 and 4 at 3.17 Å)", "Bi": "4 Pd at 2.79 Å and 6 Zr (4 at 3.17 and 2 at 3.23 Å)"}, "lowest_mixture_of_other_formulas": [{"formula": "ZrPdGa", "space_group": "P2_1/m", "share_of_atoms": 0.46, "formation_energy_eV_per_atom": -0.814, "structure_is_by_analogy": true}, {"formula": "Zr3Pd4Bi4", "space_group": "I-42m", "share_of_atoms": 0.347, "formation_energy_eV_per_atom": -0.601, "structure_is_from": "OQMD"}, {"formula": "Zr5GaBi3", "space_group": "P6_3/mcm", "share_of_atoms": 0.122, "formation_energy_eV_per_atom": -0.586, "structure_is_by_analogy": true}, {"formula": "ZrPd3", "space_group": "P6_3/mmc", "share_of_atoms": 0.072, "formation_energy_eV_per_atom": -0.847, "structure_is_from": "the Materials Project"}], "energy_above_that_mixture_meV_per_atom": -1}, "structure": {"cell": {"a": 6.333, "c": 12.608}, "sites": [["Zr", "8c", 0, 0, 0.2434], ["Pd", "8d", 0.2371, 0.25, 0.125], ["Ga", "4a", 0, 0, 0], ["Bi", "4b", 0, 0, 0.5]], "relaxed_in": "r²SCAN", "before_relaxation": {"source": "a calculated one from the Open Quantum Materials Database", "space_group": "I-42d", "cell": {"a": 6.378, "c": 12.691}, "sites": [["Zr", "8c", 0, 0, 0.2439], ["Pd", "8d", 0.2369, 0.25, 0.125], ["Ga", "4a", 0, 0, 0], ["Bi", "4b", 0, 0, 0.5]]}}, "notes_on_the_results": {"notes": ["The hull is built from a list of measured and predicted phases of these elements, in the same method. Most of those were relaxed by a learned potential and then loosely by DFT, which in a few left the potential's cell as it was. Where a further search of such a phase's structure and magnetic order ended lower and lowers the hull, that result counts.", "With a gap as narrow as this crystal's, r²SCAN can put the wrong valley lowest, as it does in Ge.", "The formation energy is relative to ω-Zr (lower in r²SCAN than its usual form), fcc Pd (ferromagnetic in r²SCAN, unlike the real metal; the moments lower it by about 10 meV per atom), α-Ga and rhombohedral Bi.", "The relaxed crystal is itself among the listed phases, one from our own calculations.", "No moments survive from a start with parallel spins.", "The band gap is direct, at Γ.", "Spin–orbit coupling changes the gap little, and narrows the direct gaps little on average, so the bands are taken not to be inverted by it."]}, "run_times": {"relaxation_and_ground_state": ["The learned potential PET-MAD, first guess at the structure, which DFT may not use (12 atoms): 11 s on 4 vCPUs (AMD EPYC).", "r²SCAN single point, 4 runs (12 atoms): from 11 s (75 k-points) to 34 s (147 k-points) on 4 vCPUs (AMD EPYC), summing to 84 s.", "r²SCAN relaxation (12 atoms, 75 k-points, 4 steps): 18 s on 4 vCPUs (AMD EPYC).", "r²SCAN single point with band energies, 2 runs (12 atoms, 5×5×5 k-mesh): 17 s (bands at 3 k-points) and 34 s (bands at 61 k-points) on 4 vCPUs (AMD EPYC).", "r²SCAN+SOC single point with band energies, 2 runs (12 atoms, 75 k-points): 23 s (bands at 9 k-points) and 34 s (with a search for the band edges over many further k-points) on 16 vCPUs (AMD EPYC).", "Together these used 26 vCPU-minutes."]}}